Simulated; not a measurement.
{"formula": "Ga(IO3)3", "space_group": "P6_3", "property": "spontaneous polarisation and its reversal", "method": {"name": "r²SCAN, with a search for a non-polar structure from which the Berry phase could be followed, at 0 K", "program": "The DFT code, with our own scripts for that search", "known_error": "In our tests on eight crystals a second program repeated the reference's energy within about 4 meV per atom, but those references all had sound paths to their crystals, and lay less than 200 meV per atom above them."}, "notes": ["The reference was relaxed with its symmetry held, and is given with its own axes, origin and order of sites.", "Of six far references that were found, DFT was given only the two that a learned potential, PET-OMat, chose after relaxing each itself. No value here is the potential's.", "References were sought only in the crystal's primitive cell. An antipolar order that needs a larger cell wasn't tried, and could lie far lower, even below the crystal.", "The values leave out spin–orbit coupling.", "The remaining notes are on the crystal's structure and ground state.", "The gap in r²SCAN is typically 20 to 30% too narrow, by our tests."], "caution": "Some of these results are doubtful; see the notes after them.", "structure": {"cell": {"a": 9.128, "c": 5.308}, "sites": [["Ga", "2b", "1/3", "2/3", 0], ["I", "6c", 0.0226, 0.3364, 0.642], ["O", "6c", 0.0482, 0.2207, 0.8928], ["O", "6c", 0.127, 0.5498, 0.7894], ["O", "6c", 0.1915, 0.7128, 0.2283]], "relaxed_in": "r²SCAN", "starting_structure": "a measured one from the Crystallography Open Database"}, "values": {"spontaneous_polarisation_μC_per_cm2": null, "switching_barrier_upper_bound_meV_per_atom": null, "polar_well_depth_upper_bound_meV_per_atom": null, "ideal_switching_field_upper_bound_MV_per_cm": null, "reference_energy_above_the_crystal_meV_per_atom": 461, "reference_structure": {"space_group": "P6_322", "cell": {"a": 9.435, "c": 5.536}, "sites": [["Ga", "2c", "1/3", "2/3", 0.25], ["I", "6g", 0.3053, 0, 0], ["O", "6h", 0.1198, 0.2396, 0.25], ["O", "12i", 0.1584, 0.523, 0.0239]]}}, "ground_state": {"method": "r²SCAN", "program": "dft", "energy_above_hull_meV_per_atom": 0, "magnetic_order": "none"}, "notes_on_the_results": {"notes": ["No polarisation or barrier is given. The reference is a non-polar structure halfway to the reversed crystal, but it has no gap, or one under 0.15 eV, in r²SCAN (whose gaps are usually too narrow). Each atom is taken straight to a nearby place of its kind in the reversed copy, so routes on which a group turns far, and most on which layers slide, aren't tried.", "The reference lies so high that it says little of how firmly the crystal is polar, and no depth is given for the polar well.", "The search went on to far references, which take a large shear, or a shift of over 1.2 Å for some atom or 0.56 Å as a root mean square. Their paths' values are printed only for comparison, since a real crystal may well not switch by so long a route.", "A far one, in space group P6_3/m, lies 111 meV per atom above the crystal. Its unrelaxed path's barrier is 553 meV per atom, and it carries 186 μC/cm².", "A far one, in space group P6_322, lies 364 meV per atom above the crystal. It gives no polarisation, since it has no gap, or one under 0.15 eV, in r²SCAN (whose gaps are usually too narrow)."]}, "run_times": {"this_property": ["r²SCAN relaxation, 6 runs (26 atoms): from 5 s (112 k-points, 2 steps) to 38 s (45 k-points, 8 steps) on 16 vCPUs, summing to 1.7 min.", "r²SCAN single point, 2 runs (26 atoms): 10 s (243 k-points) and 20 s (297 k-points) on 16 vCPUs.", "The learned potential PET-OMat, screening of polarisation-switching paths (26 atoms, 6 paths): 59 s on 4 vCPUs (Intel Xeon).", "r²SCAN single point with band energies, 3 runs (26 atoms, 45 k-points): from 7 s (bands at 21 k-points) to 14 s (bands at 55 k-points) on 16 vCPUs (Intel Xeon), summing to 33 s.", "r²SCAN single point with Berry-phase polarisation, 20 runs (26 atoms, 45 k-points): 19 to 35 s each on 4 vCPUs (Intel Xeon), summing to 9.9 min.", "Together these used 88 vCPU-minutes."]}}